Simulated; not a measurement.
{"formula": "CuMg5Ni2O8", "space_group": "P4/mmm", "property": "magnetic ground state among collinear orders", "method": {"name": "r²SCAN+U (U = 2.4 eV on Ni)", "program": "dft", "known_error": "On oxides and halides with a U in our tests, it told rightly whether a magnet has a net moment or is an antiferromagnet in 158 of 184, missed measured ordered moments by 0.3 μB on average, and gave an order to 10 of 11 that really have none. Its competing phases and elements may have used any of our builds. Put on one zero, their energies agreed within 0.13 meV per atom in nine of ten, but about one magnetic run in fifty ended in another state."}, "notes": ["The moments are spins alone, and a site's is that within a sphere whose radius is about 0.4 of its atom's shortest bond.", "A label such as Ni1 counts that element's sites, in the structure's order.", "r²SCAN binds monovalent Cu in oxides too weakly against divalent Cu and the metal, by about 0.1 eV for each Cu atom in our test against measurement. So it makes Cu₂O unstable against CuO and Cu, though the real one is stable."], "caution": "Some of these results are doubtful; see the notes after them.", "structure": {"cell": {"a": 4.193, "c": 8.393}, "sites": [["Cu", "1a", 0, 0, 0], ["Mg", "1c", 0.5, 0.5, 0], ["Mg", "4i", 0, 0.5, 0.2514], ["Ni", "1b", 0, 0, 0.5], ["Ni", "1d", 0.5, 0.5, 0.5], ["O", "2e", 0, 0.5, 0.5], ["O", "2f", 0, 0.5, 0], ["O", "2g", 0, 0, 0.2539], ["O", "2h", 0.5, 0.5, 0.2492]], "relaxed_in": "r²SCAN+U (U = 2.4 eV on Ni)", "starting_structure": "a calculated one, made by putting other elements into a structure from the Materials Project or the Crystallography Open Database and relaxing it with the learned potential PET-OMat"}, "values": {"magnetic_order": "antiferromagnetic", "kind_of_order_is_decided_in_this_method": true, "net_moment_μB_per_formula_unit": 0.0, "site_moments_μB": {"Cu": [0.21, -0.21], "Ni1": [1.62, -1.62], "Ni2": [1.66, -1.66], "O4": [0.04, -0.04]}, "list_of_orders": [{"order": "the ground state's order (spins opposed in half of the Ni1–Ni2 pairs at 2.98 Å, all of the Cu–Ni1 pairs at 4.18 Å, all of the Cu–Cu pairs at 4.21 Å and all of the Ni1–Ni1 pairs at 4.21 Å)", "energy_meV_per_magnetic_atom": -40}, {"order": "spins opposed in half of the Ni1–Ni2 pairs at 2.98 Å, all of the Cu–Ni1 pairs at 4.18 Å, half of the Cu–Cu pairs at 4.21 Å and half of the Ni1–Ni1 pairs at 4.21 Å (0.4 μB on Cu)", "energy_meV_per_magnetic_atom": -12.6}, {"order": "Cu opposed to Ni (spins opposed in none of the Ni1–Ni2 pairs at 2.98 Å, all of the Cu–Ni1 pairs at 4.18 Å, none of the Cu–Cu pairs at 4.21 Å and none of the Ni1–Ni1 pairs at 4.21 Å) (0.6 μB on Cu)", "energy_meV_per_magnetic_atom": 0}]}, "ground_state": {"method": "r²SCAN+U", "program": "dft", "energy_above_hull_meV_per_atom": 27}, "notes_on_the_results": {"notes": ["By their coarse meshes of k-points, the list's energies can be several meV off.", "Spins are opposed in half of the Ni1–Ni2 pairs at 2.96 Å and in all of the Ni1–Ni1 pairs at 4.19 Å. The spins form alternating (110) layers, 3.0 Å apart. The pairs that O bridges at over 140° are Cu–O–Cu at 4.19 Å (180°), all opposed; Ni–O–Ni at 4.19 Å (180°), all opposed; and Cu–O–Ni at 4.20 Å (180°), all opposed.", "This is the lowest state found from 12 collinear starts. The list's distances and energies, per Ni, are from rougher runs with fewer k-points, on the structure relaxed from parallel spins. With the two compared states relaxed and with the full k-points, this state lies 35 meV per Ni below the state that parallel spins led to. Some spins of a parallel start turned over by themselves, so there is no relaxed parallel state to compare with. The list leaves out further states, from +2.4 up.", "The electrons with a U may settle in several states, and this is the lowest that a search found in this cell.", "The ground state's Fermi level lies about 0.8 eV below a gap of about 1.7 eV, with 2 holes between them for every 32 atoms.", "The crystal comes out as a metal with its U, which suits insulators: a U favours moments, and an order of charges or orbitals that would open a gap can be missed."]}}